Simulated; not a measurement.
{"series": "Loss of PMe3 from MCl3(PMe3) as a neutral molecule, in the gas", "what_changes": "the central atom, M", "about": "These values are gathered from the members' own records, and the series may have further members that aren't given here. A pair of members is compared in the methods that have both. The methods disagree on it if two put it in opposite orders, each by more than any stated margin, and it's otherwise too close to tell if one is within that margin. Signs are counted likewise. A percentage is null where the mean size is within the margin. Agreement between methods doesn't show that they're right.", "quantities": [{"quantity": "the reaction's enthalpy at 298 K, in kJ/mol", "methods_and_checks": ["Single points, in Gaussian bases, on PBE0-D3(BJ) structures, with shared vibrational and spin–orbit terms. CCSD(T) is in a triple-zeta basis, with MP2's correction to quadruple zeta. A member may never have been made. The check that follows covers only the members that are marked as within it. On 25 measured binding enthalpies of neutral ligands (mostly CO on transition metals, and amines and ethers on group 13), ωB97M-V is off by a mean of 13 kJ/mol (12%), and misses the marks that were set beforehand."], "members": [{"member": "ScCl3(PMe3)", "ωB97M-V": 147.6, "PBE0-D3(BJ)": 158.0, "r²SCAN-D4": 152.5, "ωB97M(2)": 153.2, "CCSD(T)": 155.9}, {"member": "YCl3(PMe3)", "ωB97M-V": 136.9, "PBE0-D3(BJ)": 146.5, "r²SCAN-D4": 141.2, "ωB97M(2)": 140.2, "CCSD(T)": 140.2}, {"member": "LaCl3(PMe3)", "ωB97M-V": 114.1, "PBE0-D3(BJ)": 123.0, "r²SCAN-D4": 115.0, "ωB97M(2)": 118.4, "CCSD(T)": 118.2}, {"member": "BCl3(PMe3)", "note": "It's within the check.", "ωB97M-V": 120.8, "PBE0-D3(BJ)": 135.8, "r²SCAN-D4": 126.5, "ωB97M(2)": 121.2, "CCSD(T)": 119.7}, {"member": "AlCl3(PMe3)", "note": "It's within the check.", "ωB97M-V": 147.6, "PBE0-D3(BJ)": 163.9, "r²SCAN-D4": 156.9, "ωB97M(2)": 148.5, "CCSD(T)": 145.6}, {"member": "GaCl3(PMe3)", "note": "It's within the check.", "ωB97M-V": 144.4, "PBE0-D3(BJ)": 156.8, "r²SCAN-D4": 154.2, "ωB97M(2)": 147.0, "CCSD(T)": 144.4}, {"member": "InCl3(PMe3)", "note": "It's within the check.", "ωB97M-V": 139.7, "PBE0-D3(BJ)": 149.2, "r²SCAN-D4": 146.1, "ωB97M(2)": 142.4, "CCSD(T)": 139.0}, {"member": "SbCl3(PMe3)", "ωB97M-V": 50.4, "PBE0-D3(BJ)": 75.0, "r²SCAN-D4": 69.5, "ωB97M(2)": 51.1, "CCSD(T)": 52.6}], "agreement": {"margin": 4.0, "all methods": {"on_each_member's_sign": {"agree": 8, "disagree": 0}, "on_each_pair's_order": {"agree": 23, "disagree": 1, "too_close_to_tell": 4}}, "PBE0-D3(BJ) against ωB97M-V": {"on_each_member's_sign": {"agree": 8, "disagree": 0}, "on_each_pair's_order": {"agree": 24, "disagree": 0, "too_close_to_tell": 4}, "mean_difference": 13.3, "mean_absolute_difference_as_percent_of_the_mean_size": 10.7, "mean_absolute_difference_in_changes_between_members_as_percent_of_their_mean_size": 17.6}, "r²SCAN-D4 against ωB97M-V": {"on_each_member's_sign": {"agree": 8, "disagree": 0}, "on_each_pair's_order": {"agree": 24, "disagree": 0, "too_close_to_tell": 4}, "mean_difference": 7.55, "mean_absolute_difference_as_percent_of_the_mean_size": 6.0, "mean_absolute_difference_in_changes_between_members_as_percent_of_their_mean_size": 18.3}, "ωB97M(2) against ωB97M-V": {"on_each_member's_sign": {"agree": 8, "disagree": 0}, "on_each_pair's_order": {"agree": 23, "disagree": 0, "too_close_to_tell": 5}, "mean_difference": 2.56, "mean_absolute_difference_as_percent_of_the_mean_size": 2.0, "mean_absolute_difference_in_changes_between_members_as_percent_of_their_mean_size": 6.7}, "CCSD(T) against ωB97M-V": {"on_each_member's_sign": {"agree": 8, "disagree": 0}, "on_each_pair's_order": {"agree": 23, "disagree": 0, "too_close_to_tell": 5}, "mean_difference": 1.76, "mean_absolute_difference_as_percent_of_the_mean_size": 2.2, "mean_absolute_difference_in_changes_between_members_as_percent_of_their_mean_size": 12.2}}}, {"quantity": "the length of the bond that breaks, in Å", "methods_and_checks": ["Relaxed in PBE0-D3(BJ), in the DFT code. On 33 measured gas-phase bond lengths, PBE0-D3(BJ) is off by a mean of 0.009 Å (0.5%), and passes the marks that were set beforehand."], "members": [{"member": "ScCl3(PMe3)", "PBE0-D3(BJ)": 2.647}, {"member": "YCl3(PMe3)", "PBE0-D3(BJ)": 2.827}, {"member": "LaCl3(PMe3)", "PBE0-D3(BJ)": 2.98}, {"member": "BCl3(PMe3)", "PBE0-D3(BJ)": 1.958}, {"member": "AlCl3(PMe3)", "PBE0-D3(BJ)": 2.398}, {"member": "GaCl3(PMe3)", "PBE0-D3(BJ)": 2.375}, {"member": "InCl3(PMe3)", "PBE0-D3(BJ)": 2.584}, {"member": "SbCl3(PMe3)", "PBE0-D3(BJ)": 2.562}]}]}